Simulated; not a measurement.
{"formula": "NiGa2Se4", "space_group": "P-3m1", "property": "refractive index and optical absorption", "method": {"name": "r²SCAN+rVV10 by independent particles, moved to HSE06's gap, without excitons, local fields, phonons or spin–orbit coupling", "program": "dft", "known_error": "We have no test on magnets, and in our tests on 54 other crystals with direct gaps over 1.2 eV, it missed the refractive index measured below the gap by 3% on average."}, "notes": ["In a magnet one shift for all transitions is crude, and those within an ion's own shell, which colour many such crystals, are missing. Its magnetic order, with its orbitals, has less symmetry than the given structure, and so adds to any difference between polarisations. Domains, or warmth, would average that part out. Local fields would lower the index and the absorption most for light polarised perpendicular to its layers. In our tests on four layered semiconductors, that index less the one within the layers was 0.2 to 0.6 too high, so a large birefringence may be half the real one, and a small one many times too small or of the wrong sign.", "HSE06 can open a false gap in a magnetic chalcogenide, pnictide or intermetallic compound of V, Cr, Fe, Co or Ni that is really a metal, or make a real gap far too wide: in one of our tests three times the measured one.", "The onsets share the error of HSE06's gap. In our tests on 44 magnetic insulators of 3d metals, HSE06 missed the measured gap, mostly an edge of absorption, by 0.7 eV on average, and was usually too wide.", "The remaining notes are on the crystal's structure and ground state.", "Without a U, the gap in r²SCAN+rVV10 of a compound with moments on an open d shell can be several times too narrow.", "r²SCAN+rVV10 can choose the wrong magnetic order, or give one to a crystal that really has none."], "caution": "Some of these results are doubtful; see the notes after them.", "structure": {"cell": {"a": 3.787, "c": 12.687}, "sites": [["Ni", "1a", 0, 0, 0], ["Ga", "2d", "1/3", "2/3", 0.2818], ["Se", "2d", "1/3", "2/3", 0.0977], ["Se", "2d", "1/3", "2/3", 0.6296]], "relaxed_in": "r²SCAN+rVV10", "starting_structure": "a calculated one, made by putting other elements into a structure from the Materials Project or the Crystallography Open Database and relaxing it with the learned potential PET-OMat"}, "values": {"refractive_index_at_long_wavelengths": 2.86, "electronic_permittivity": 8.2, "refractive_index_at_589_nm": 3.52, "refractive_index_at_589_nm_by_polarisation": {"across c": 3.65, "along c": 3.25}, "birefringence_at_long_wavelengths": 0.06, "birefringence_at_589_nm": 0.497, "abbe_number": null, "onset_of_direct_absorption_at_1_per_μm_eV": 1.91, "onset_above_band_gap_eV": 0.4, "onset_of_direct_absorption_at_10_per_μm_eV": 2.12, "direct_absorption_at_589_nm_per_μm": 9.4, "efficiency_of_an_ideal_solar_cell_0.5_μm_thick_by_direct_absorption_percent": 18.9}, "ground_state": {"method": "r²SCAN+rVV10", "program": "dft", "energy_above_hull_meV_per_atom": 0, "magnetic_order": "antiferromagnetic"}, "notes_on_the_results": {"notes": ["Every transition is moved up by 0.64 eV, which makes the least direct gap 1.70 eV, as in HSE06. The band gap in HSE06 is 1.51 eV, and without phonons nothing is absorbed between the two.", "The transition across r²SCAN+rVV10's least direct gap is forbidden or nearly so: its Kane energy 2|p|²/m is under 0.01 eV. The first transition at that point whose mean Kane energy is 1 eV or more lies 0.30 eV higher.", "The polarisations' onsets lie close together: their spread, from where one reaches 1 per μm to where all do, is 0.08 eV.", "Up to 9 eV, the mean ε₂, smoothed, has peaks of 4.8 at 2.6 eV and 12 at 5.8 eV.", "Light of 589 nm lies above the direct gap, so the index there is the real part of a complex one, which we haven't tested and which can change fast with the wavelength. The mean index doesn't rise from 656 nm to 486, where it is 3.42 and 3.24, so it has no Abbe number.", "Sunlight (AM1.5G) offers 28.5 mA/cm² above the band gap of 1.51 eV, of which a film 500 nm thick on a mirror, with no reflection at its front, absorbs 17.1 by direct transitions. With only the radiative loss of a perfect absorber with that gap, a film's efficiency would be 18.9%.", "The order of its spins splits polarisations that the given structure makes alike, so the spread of the onsets is unsure, and the birefringence may owe something to that order.", "The remaining notes are on the crystal's structure and ground state.", "A non-collinear magnetic order, of which none was calculated, is likely to be lower.", "In its magnetic order, a distortion shifts atoms by up to 0.05 Å, which is averaged out in the structure that is given."]}, "run_times": {"this_property": ["HSE06 single point with band energies (28 atoms, 18 k-points, bands at 11 k-points, spin-polarised): 2.7 min on 32 vCPUs (AMD EPYC).", "r²SCAN+rVV10 single point with independent-particle optics, 2 runs (28 atoms, 144 k-points, spin-polarised): 4.1 min (1 k-point for the optics, 61 empty bands) and 2.2 h (138 empty bands) on 16 vCPUs (AMD EPYC).", "Together these used 38 vCPU-hours."]}}